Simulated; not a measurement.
{"formula": "CoPd3Cu2", "space_group": "P4/mmm", "property": "magnetocrystalline anisotropy and orbital moments", "method": {"name": "r²SCAN with spin–orbit coupling, by second variation with a local stand-in for r²SCAN's exchange–correlation kernel in the spins' response", "program": "dft", "known_error": "On 20 ferromagnetic metals in our tests, given their measured structures and orders, it had the measured easy direction for 15 and the anisotropy constant within a factor of two for 10, but another order can reverse its sign."}, "notes": ["Orbital moments are means over a site's atoms, within atomic spheres, in second variation, and positive where parallel to the atom's spin.", "The finest k-mesh has 1,936 points, with 96 empty bands and a smearing of 0.1 eV.", "The anisotropy is for 0 K, and includes the dipolar energy. We haven't tested the orbital moments against measurements.", "An element's sites are numbered as they come in the structure.", "The remaining notes are on the crystal's structure and ground state.", "r²SCAN puts the magnetic metals Cr, Fe and Co too low in energy beside many of their compounds, so one that has been made can seem unstable, most of all where that element is among its competing phases.", "r²SCAN can give a metal moments that are too large, or that the real one lacks, and can choose the wrong order."], "caution": "The crystal's structure or ground state is in some doubt; see the notes after the results.", "values": {"anisotropy_constant_MJ_per_m3": 1.02, "anisotropy_energy_meV_per_magnetic_atom": 0.5, "easy_axis": "c", "direction_is_clear_of_the_k_point_error": true, "orbital_moments_μB": {"spins along c": {"Co": 0.111, "Pd2": 0.02}, "spins along a": {"Co": 0.089, "Pd2": 0.018}}}, "structure": {"cell": {"a": 2.745, "c": 10.565}, "sites": [["Co", "1a", 0, 0, 0], ["Pd", "1d", 0.5, 0.5, 0.5], ["Pd", "2h", 0.5, 0.5, 0.1665], ["Cu", "2g", 0, 0, 0.3351]], "relaxed_in": "r²SCAN", "starting_structure": "a calculated one from the Alexandria database"}, "ground_state": {"method": "r²SCAN", "program": "dft", "energy_above_hull_meV_per_atom": 34, "magnetic_order": "antiferromagnetic", "kind_of_order_is_decided_in_this_method": false}, "notes_on_the_results": {"notes": ["In the calculated order, spins are parallel out to 9.90 Å, and opposed in all of the Co–Co pairs at 10.56 Å and in all at 10.92 Å. The real crystal's pattern can be another.", "Spin–orbit coupling is added to the collinear state by second variation. In r²SCAN the spin moments within atomic spheres are Co ±2.26, Pd2 ±0.24 μB.", "The easy axis is c. Spins at right angles to it, along a, cost 0.50 meV per magnetic atom more, so K = 1.02 MJ/m³, to within about 0.02 from the k-points and their smearing.", "In meV per magnetic atom, the energy along a less that along c is made of +0.62 from spin–orbit coupling in second variation and −0.12 from the dipolar fields of every atom's moment (without a sample's shape). Half the change in each element's spin–orbit energy is Co +0.05, Pd +0.56, Cu −0.02. That splits what two elements cause together equally between them, and would add up to the first part if second order were exact.", "The remaining notes are on the crystal's structure and ground state.", "The magnetic order is undecided, since the lowest states are too close to rank with confidence."]}, "run_times": {"this_property": ["r²SCAN single point with force-theorem magnetic anisotropy (12 atoms, 242 k-points, spin-polarised): 2.3 min on 4 vCPUs (AMD EPYC).", "r²SCAN single point with force-theorem magnetic anisotropy (12 atoms, 242 k-points, 1,936-point k-mesh for the non-self-consistent bands, spin-polarised): 1.8 min on 16 vCPUs (AMD EPYC).", "pymatgen, Ewald sums of magnetic dipoles: 1 s on 4 vCPUs (AMD EPYC).", "Together these used 37 vCPU-minutes."]}}